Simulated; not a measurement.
{"formula": "K5AuP2", "space_group": "P6_3/mmc", "property": "relaxed structure and formation energy", "method": {"name": "r²SCAN+rVV10", "program": "dft", "known_error": "On compounds with a large volume per atom in our tests, it missed measured formation enthalpies by 0.06 eV per atom and volumes by 1.7% on average. Its competing phases and elements may have used one too. Put on one zero, their energies agreed within 0.13 meV per atom in nine of ten, but about one magnetic run in fifty ended in another state."}, "notes": ["A learned potential took the relaxation's first steps, and DFT finished it. No distortion of lower symmetry was looked for, except any that an order of spins or orbitals brings, so the crystal may be unstable against one.", "The values with spin–orbit coupling rest on a further run, with no atom moved. All the others leave it out.", "The hull is built from a list of measured and predicted phases of these elements, in the same method. Most of those were relaxed by a learned potential and then loosely by DFT, which in a few left the potential's cell as it was.", "In our tests the cohesive energies of 22 transition metals missed by 0.4 eV per atom on average, and a compound carries its elements' errors in proportion.", "A label such as K1 counts that element's sites, in the structure's order.", "The formation energy is relative to bcc K, fcc Au and black P (measured enthalpies usually start from red P or else from white P, which lies higher).", "Our list of phases has no other structure of this formula, so none was compared."], "caution": "Some of these results are doubtful; see the notes after them.", "values": {"formation_energy_eV_per_atom": -0.489, "energy_above_hull_meV_per_atom": 0, "cohesive_energy_eV_per_atom": 2.43, "band_gap_eV": 0.84, "gap_is_direct": false, "least_direct_gap_eV": 0.91, "density_g_per_cm3": 2.98, "volume_Å3_per_atom": 31.62, "magnetic_order": "none", "formation_energy_with_spin_orbit_eV_per_atom": -0.491, "band_gap_with_spin_orbit_eV": 0.84, "least_direct_gap_with_spin_orbit_eV": 0.84, "dimensions_of_bonding": 3, "is_polar": false, "nearest_neighbours_Å": {"Au–P": 2.38, "K–P": 3.19, "K–Au": 3.23}, "neighbours": {"K1": "3 Au at 3.23 Å and 8 K (2 at 3.75 and 6 at 3.76 Å)", "K2": "3 P at 3.26 Å, 7 K (3 at 3.71, 3 at 3.76 and 1 at 3.86 Å) and 3 Au at 3.76 Å", "K3": "4 P (1 at 3.19 and 3 at 3.51 Å) and 7 K (6 at 3.71 and 1 at 3.75 Å) [KP₄ tetrahedron, angles 106 to 113°]", "Au": "2 P at 2.38 Å (180° apart) and 3 K at 3.23 Å", "P": "1 Au at 2.38 Å and 7 K (1 at 3.19, 3 at 3.26 and 3 at 3.51 Å) [PAuK₇ cube]"}, "lowest_mixture_of_other_formulas": [{"formula": "K3P", "space_group": "P6_3/mmc", "share_of_atoms": 0.5, "formation_energy_eV_per_atom": -0.36, "structure_is_from": "the Materials Project"}, {"formula": "K2AuP", "space_group": "Cmcm", "share_of_atoms": 0.5, "formation_energy_eV_per_atom": -0.578, "structure_is_from": "the Materials Project"}], "energy_above_that_mixture_meV_per_atom": -20}, "measured": ["Measured at an unlisted temperature: a = 5.636 Å and c = 18.716 Å (Eisenmann et al., Journal of Alloys and Compounds, 1992; COD 1008880). The relaxed volume is 1.8% smaller. In the measured cell, the relaxed fractional coordinates put every atom within 0.03 Å of its measured place.", "Measured: volume 32.18 Å³/atom (diffraction)."], "structure": {"cell": {"a": 5.597, "c": 18.645}, "sites": [["K", "2c", "1/3", "2/3", 0.25], ["K", "4e", 0, 0, 0.1466], ["K", "4f", "1/3", "2/3", 0.049], ["Au", "2d", "1/3", "2/3", 0.75], ["P", "4f", "1/3", "2/3", 0.6221]], "relaxed_in": "r²SCAN+rVV10", "before_relaxation": {"source": "a measured one from the Crystallography Open Database", "space_group": "P6_3/mmc", "cell": {"a": 5.636, "c": 18.716}, "sites": [["K", "2c", "1/3", "2/3", 0.25], ["K", "4e", 0, 0, 0.1464], ["K", "4f", "1/3", "2/3", 0.049], ["Au", "2d", "1/3", "2/3", 0.75], ["P", "4f", "1/3", "2/3", 0.6235]]}}, "notes_on_the_results": {"notes": ["In a separate calculation of its elastic constants at 0 K, a strain lowered the structure's energy, so it came out mechanically unstable. These values are for it undistorted.", "The relaxed crystal is itself among the listed phases, one from the Materials Project, and the Materials Project or the COD lists a sample in its space group.", "No moments survive from a start with parallel spins.", "The band gap is indirect, from M to Γ. The least direct gap lies at Γ.", "At its size, the gap in r²SCAN+rVV10 is typically 20 to 40% too narrow, by our tests, and can be under half the real one."]}, "run_times": {"relaxation_and_ground_state": ["r²SCAN+rVV10 single point, 4 runs (16 atoms): from 16 s (50 k-points) to 27 s (96 k-points) on 4 vCPUs (AMD EPYC), summing to 93 s.", "r²SCAN+rVV10 relaxation (16 atoms, 50 k-points, 5 steps): 11 s on 16 vCPUs (AMD EPYC).", "r²SCAN+rVV10 single point with band energies (16 atoms, 72 k-points, bands at 47 k-points): 9 s on 16 vCPUs (AMD EPYC).", "r²SCAN+rVV10 single point with band energies (16 atoms, 72 k-points, bands at 8 k-points): 23 s on 4 vCPUs (AMD EPYC).", "r²SCAN+rVV10+SOC single point with band energies (16 atoms, 50 k-points, bands at 8 k-points): 13 s on 16 vCPUs (AMD EPYC).", "Together these used 17 vCPU-minutes."]}}